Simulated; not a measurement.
{"formula": "Ag4O2N2S", "space_group": "Pna2_1", "property": "effective masses", "method": {"name": "r²SCAN without spin–orbit coupling or phonons, as the bare bands' conductivity masses, averaged over each edge's carriers at 300 K", "program": "The DFT code and BoltzTraP2 26.3.1"}, "notes": ["A carrier's mass is the harmonic mean over directions.", "The distance to the next band is the least at one k-point, among the states within 0.1 eV of the edge.", "The remaining notes are on the crystal's structure and ground state.", "r²SCAN puts Cu's and Ag's filled d levels too high, so such a compound's gap is typically 0.6 to 1.1 eV too narrow, and can close."], "caution": "Some of these results are doubtful; see the notes after them.", "structure": {"cell": {"a": 10.325, "b": 5.86, "c": 8.95}, "sites": [["Ag", "4a", 0.0539, 0.2044, 0], ["Ag", "4a", 0.1028, 0.5928, 0.2146], ["Ag", "4a", 0.1382, 0.9277, 0.7358], ["Ag", "4a", 0.1912, 0.5251, 0.5566], ["O", "4a", 0.0828, 0.2554, 0.4511], ["O", "4a", 0.2361, 0.4965, 0.8987], ["N", "4a", 0.0391, 0.9116, 0.2974], ["N", "4a", 0.1822, 0.2481, 0.1917], ["S", "4a", 0.1443, 0.0965, 0.3393]], "relaxed_in": "r²SCAN", "starting_structure": "a measured one from the Crystallography Open Database"}, "values": {"electron_mass_mₑ": 0.57, "electron_masses_by_direction_mₑ": {"along b": 0.45, "along a": 0.63, "along c": 0.67}, "electron_density_of_states_mass_mₑ": 0.56, "effective_density_of_conduction_states_at_300_K_per_cm3": 1.1e+19, "conduction_bottom_at": "Γ", "distance_to_the_next_conduction_band_eV": 0.76, "hole_mass_mₑ": 1.1, "hole_masses_by_direction_mₑ": {"along c": 0.75, "along a": 1.2, "along b": 2.0}, "hole_density_of_states_mass_mₑ": 1.1, "effective_density_of_valence_states_at_300_K_per_cm3": 3e+19, "valence_top_at": "Γ", "distance_to_the_next_valence_band_eV": 0.27}, "ground_state": {"method": "r²SCAN", "program": "dft", "energy_above_hull_meV_per_atom": 397, "magnetic_order": "none"}, "notes_on_the_results": {"notes": ["The gap of these bands, 1.01 eV, is well under HSE06's with spin–orbit coupling, 1.88, so their edges may be other states than the real ones, or have other shapes."], "on_the_method": {"known_error": "These bands' gap is far from HSE06's, which our tests don't cover, and a light band's mass can then be off by a factor of two or more."}}, "run_times": {"this_property": ["r²SCAN single point with band energies, 6 runs (36 atoms, 24 k-points): from 21 s (bands at 21 k-points) to 4.0 min (bands at 320 k-points) on 16 vCPUs (AMD EPYC), summing to 10 min.", "BoltzTraP2, band interpolation and Boltzmann transport (36 atoms, 4 bands, 314 irreducible k-points): 5 s on 4 vCPUs (AMD EPYC).", "Together these used 2.8 vCPU-hours."]}}